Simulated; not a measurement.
{"formula": "Bi2Fe2O7", "space_group": "Fd-3m", "property": "magnetocrystalline anisotropy and orbital moments", "method": {"name": "r²SCAN with spin–orbit coupling, by second variation with a local stand-in for r²SCAN's exchange–correlation kernel in the spins' response", "program": "dft", "known_error": "On 20 ferromagnetic metals in our tests, given their measured structures and orders, it had the measured easy direction for 15 and the anisotropy constant within a factor of two for 10, but another order can reverse its sign."}, "notes": ["These values belong to the calculated collinear order, which may well not be the real one, and another order would have others.", "The finest k-mesh has 125 points, with 151 empty bands and a smearing of 0.1 eV.", "By its cubic symmetry the crystal has no anisotropy of second order.", "An element's sites are numbered as they come in the structure.", "The remaining notes are on the crystal's structure and ground state.", "r²SCAN+U can choose the wrong magnetic order, or give one to a crystal that really has none."], "caution": "The crystal's structure or ground state is in some doubt; see the notes after the results.", "values": {"anisotropy_constant_MJ_per_m3": null}, "structure": {"origin_choice": 2, "cell": {"a": 10.253}, "sites": [["Bi", "16c", 0, 0, 0], ["Fe", "16d", 0.5, 0.5, 0.5], ["O", "8a", 0.125, 0.125, 0.125], ["O", "48f", 0.4251, 0.125, 0.125]], "relaxed_in": "r²SCAN+U (U = 2.5 eV on Fe)", "starting_structure": "a guess, made by putting other elements into another crystal's structure, and relaxing or resizing it with learned potentials"}, "ground_state": {"method": "r²SCAN+U", "program": "dft", "energy_above_hull_meV_per_atom": 138, "magnetic_order": "ferromagnetic", "kind_of_order_is_decided_in_this_method": false}, "notes_on_the_results": {"notes": ["None of the figures below is given as a value, since it is an oxide or a halide that comes out as a metal, which is often false and then spoils the anisotropy.", "Spin–orbit coupling is added to the collinear state by second variation. In r²SCAN the spin moments within atomic spheres are Fe 3.35, O1 0.04, O2 0.10 μB. This calculation leaves out the U, so its moments and gap differ from the ground state's. The net spin moment gives μ₀M = 0.69 T.", "Orbital moments within atomic spheres, in second variation, with the spins along a, and positive where parallel to the atom's spin: Bi −0.002; Fe 0.009 μB.", "The remaining notes are on the crystal's structure and ground state.", "The magnetic order is undecided, since the lowest states are too close to rank with confidence.", "The Fe ions lie on a symmetry axis and, by a rough count from the net moment, may have their d level partly filled. Uniform strains that split it led to no clearly lower state, but no run started from a Jahn–Teller distortion that alternates from ion to ion. So r²SCAN+U could have missed a gap that needs such a distortion, or an order of the orbitals or charges.", "The crystal comes out as a metal with its U, which suits insulators: a U favours moments, and an order of charges or orbitals that would open a gap can be missed."]}, "run_times": {"this_property": ["r²SCAN single point with force-theorem magnetic anisotropy (22 atoms, 5×5×5 k-mesh, spin-polarised): 29 s on 16 vCPUs (AMD EPYC)."]}}